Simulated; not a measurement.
{"formula": "Y2ScN3", "space_group": "P-3m1", "property": "point defect", "of": {"defect": "Sc on Y's site"}, "method": {"name": "HSE06 supercell at one k-point, with the atoms held where r²SCAN left them after a search in PBEsol, and corrected for its size", "program": "VASP 6.6.1, with our DFT code for the band gap and the permittivities, and pydefect 0.10.1 for the correction", "known_error": "This sort of defect wasn't checked systematically, but donors' levels deeper than 0.1 eV were 0.3 eV from measured ones on average, and anion vacancies' 0.5 eV."}, "notes": ["Charges from +2 to −2 were calculated, in a supercell of 54 atoms whose images lie 10.1 Å apart. There, at one mean-value k-point, away from Γ, VASP relaxed 17 defect structures with PBEsol, and then, with r²SCAN, the best at each charge that the defect held. A relaxation stops, often at its first step in the second functional, once it is predicted to gain under 4 meV more in the first or 8 meV in the second, and that gain is counted. One that runs out of steps may have up to 50 meV left. The size correction (after Kumagai and Oba) uses a static permittivity of 67 to 70 by axis.", "VASP then ran HSE06 on one of the defect's structures and on the perfect cell, with the atoms held. Those are the states that were stable in r²SCAN or might become so, with any other spin that lay lowest in PBEsol but that neither of the two could hold, and the hybrid hasn't tested any other charge. The valence-band top is the perfect cell's highest level, moved by r²SCAN's step from its k-point to the true top, and the gap of 1.0 eV is HSE06's by our DFT code.", "Where Sc has a partly filled d or f shell, its levels are less sure, since its structures and spins come from semilocal functionals, and a hybrid too can misplace such a shell.", "An electron that might trap itself beside it wasn't sought. Only the nearest neighbours are listed, so longer bonds may be left out."], "caution": "The crystal's structure or ground state is in some doubt; see the notes after the results.", "structure": {"cell": {"a": 3.373, "c": 8.256}, "sites": [["Y", "2d", "1/3", "2/3", 0.3266], ["Sc", "1a", 0, 0, 0], ["N", "1b", 0, 0, 0.5], ["N", "2d", "1/3", "2/3", 0.8458]], "relaxed_in": "r²SCAN", "starting_structure": "a calculated one from the Open Quantum Materials Database"}, "values": {"host_band_gap_eV": 0.99, "stable_charges": [0], "transition_levels": []}, "ground_state": {"method": "r²SCAN", "program": "our DFT code", "energy_above_hull_meV_per_atom": 51, "magnetic_order": "none"}, "notes_on_the_results": {"notes": ["The defect is neutral at every Fermi level, with no level found in the gap. No positive state was found to be stable in the gap. No negative state was found to be stable in the gap.", "Counting from the valence-band top, the study from r²SCAN's energies, in the same gap, has no level in the gap.", "At a charge of 0, it has 6 N at 2.35 Å, where Y had 6 N at 2.41 Å.", "The remaining notes are on the crystal's structure and ground state.", "In r²SCAN, a gap as narrow as this crystal's is often half the real one, or less."]}, "run_times": {"this_property": ["Our DFT code, r²SCAN single point (6 atoms, 144 k-points): 4 s on 4 vCPUs (Intel Xeon 6975P-C).", "Our DFT code, HSE06 single point with band energies (6 atoms, 243 k-points, bands at 1 k-point): 21 s on 16 vCPUs (AMD EPYC).", "Our DFT code, r²SCAN single point with band energies (6 atoms, 243 k-points, bands at 4 k-points): 7 s on 4 vCPUs (Intel Xeon Platinum 8488C).", "Our DFT code, r²SCAN DFPT Γ-point phonons, permittivity and Born charges with their ground state (6 atoms, 243 k-points, 1,125-point k-mesh for the density and further k-points of its own for the field's response): 87 s on 4 vCPUs (AMD EPYC 9R45).", "pydefect, finite-size charge corrections, 15 runs: 1 to 3 s each on 4 vCPUs (AMD EPYC), summing to 26 s.", "Its runs, timed or not, include those on the perfect crystal, and the semilocal search for the defect's structures."]}}